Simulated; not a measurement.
{"formula": "Sb2S3", "space_group": "Pnma", "property": "relaxed structure and ground state", "method": {"name": "r²SCAN-L", "program": "VASP 6.6.1", "in_general": "The crystal is relaxed with density functional theory in VASP, a plane-wave PAW code, using r²SCAN-L, a meta-GGA functional that takes the density's Laplacian in place of the orbitals' kinetic energy, with spin. DFT starts from a learned potential's guess (PET-MAD or PET-OMat) where that lies near the starting structure, and from the starting structure too where the guess goes far. A few collinear magnetic orders are tried wherever a moment survives, and the relaxation keeps the starting symmetry unless such an order lowers it. All this is at 0 K, for perfectly ordered crystals, without zero-point energy, spin–orbit coupling, a Hubbard U or long-range dispersion forces. VASP gives the energies, forces and stresses, and our own optimiser moves the atoms and the cell, with the stress corrected for the finite cutoff. With moments it converges badly in VASP at these settings. In our tests on 16 small magnets a tenth of its runs failed, and only four crystals had a result after four or more hours on 16 CPUs. Four elements that it doesn't take here converged in it to energies that seem too low by over 0.1 eV per atom, and a compound could do the same.", "caveats": ["In our tests this functional took one or more elements, which it isn't run on, to energies that seem too low by over 0.1 eV per atom. A compound could do the same."]}, "values": {"volume_Å3_per_atom": 26.0, "density_g_per_cm3": 4.34, "formation_energy_eV_per_atom": -0.311, "band_gap_eV": 1.5, "least_direct_gap_eV": 1.55, "magnetic_order": "none"}, "structure": {"cell": {"a": 11.846, "b": 3.845, "c": 11.415}, "sites": [["Sb", "4c", 0.0346, 0.25, 0.1729], ["Sb", "4c", 0.3576, 0.25, 0.9659], ["S", "4c", 0.0477, 0.25, 0.6203], ["S", "4c", 0.1998, 0.25, 0.3115], ["S", "4c", 0.3751, 0.25, 0.5617]], "relaxed_in": "r²SCAN-L", "starting_structure": "a measured one from the Crystallography Open Database", "before_relaxation": {"space_group": "Pnma", "cell": {"a": 11.314, "b": 3.837, "c": 11.234}, "sites": [["Sb", "4c", 0.0294, 0.25, 0.174], ["Sb", "4c", 0.3506, 0.25, 0.964], ["S", "4c", 0.0498, 0.25, 0.623], ["S", "4c", 0.2078, 0.25, 0.3081], ["S", "4c", 0.3751, 0.25, 0.5612]]}}, "measured": ["Measured at 293 K: a = 11.314 Å, b = 3.837 Å and c = 11.234 Å (Kyono et al., Physics and Chemistry of Minerals, 2002; COD 9007051). The relaxed volume is 6.6% larger. In the measured cell, the relaxed fractional coordinates put every atom within 0.10 Å of its measured place."], "notes_on_the_results": {"notes": ["Relaxed Sb₂S₃: space group Pnma, 20 atoms in the primitive cell, 26.00 Å³ per atom, 4.34 g/cm³", "Neighbours: Sb1 has 6 S (3 at 2.52 to 2.54 and 3 at 3.20 to 3.28 Å) [SbS₃ trigonal pyramid]. Sb2 has 5 S (1 at 2.46, 2 at 2.70 and 2 at 2.84 Å). S1 has 5 Sb (1 at 2.46, 2 at 2.84 and 2 at 3.20 Å). S2 has 3 Sb (1 at 2.52 and 2 at 2.70 Å). S3 has 3 Sb (2 at 2.54 and 1 at 3.28 Å, the nearest two 98° apart). The shortest Sb–Sb distance is 3.85 Å.", "The strongest bonds, judged by their lengths, form chains, and the shortest contact between those is Sb–S at 3.28 Å.", "Formation energy: −0.311 eV per atom, from rhombohedral Sb (space group R-3m) and orthorhombic S₈ (space group Fddd).", "Magnetism: no moments survive from a start with parallel spins.", "Band gap (r²SCAN-L): 1.50 eV, indirect, from Γ to the zone-boundary point k = (0, 0, 0.5). At their nearest, the two edges' k-points lie 0.28 Å⁻¹ apart. The least direct gap is 1.55 eV, at a point near k = (0, 0, 0.44). Here k is in the reciprocal axes of the conventional cell."]}, "run_times": {"this_calculation": ["VASP, r²SCAN-L single point (20 atoms, 12 k-points, spin-polarised, light settings): 16 min on 4 vCPUs (AMD EPYC).", "The learned potential PET-OMat, finite-difference Hessian to precondition DFT's relaxation, 2 runs (20 atoms): 8 to 12 s each on 4 vCPUs (AMD EPYC).", "VASP, r²SCAN-L relaxation, 2 runs (20 atoms): 9.3 min (40 k-points, 3 steps) and 22 min (12 k-points, 6 steps) on 16 vCPUs.", "VASP, r²SCAN-L single point with band energies (20 atoms, 20 k-points, bands at 88 k-points): 10 min on 16 vCPUs (Intel Xeon).", "Together these used 12 vCPU-hours."]}}